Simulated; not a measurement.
{"formula": "V2Pd8Ag", "space_group": "C2/m", "property": "magnetocrystalline anisotropy and orbital moments", "method": {"name": "r²SCAN with spin–orbit coupling, in the projected form, by second variation, summed by tetrahedra", "program": "dft", "known_error": "On 20 ferromagnetic metals in our tests, given their measured structures and orders, it had the measured easy direction for 16 and the anisotropy constant within a factor of two for 10, but another order can reverse its sign. r²SCAN has no unique form for spins that can tilt. On 60 random magnets with small cells, in the DFT code but with smearing, older PAW data and coarser k-meshes, the spin–orbit part in its multicollinear form, which we trust less, differed from the projected form's by a median of 21%, and had the other sign for 6. In the projected form, second variation came within 10% of self-consistent runs for 56 of the 58 of those that had both."}, "notes": ["The anisotropy field is 2K/M, the magnetic hardness is √(K/μ₀M²), and the bound on the energy product is for a coercivity as large as that field.", "The anisotropy is for 0 K, and includes the dipolar energy. We haven't tested the orbital moments against measurements.", "An element's sites are numbered as they come in the structure.", "The remaining notes are on the crystal's structure and ground state.", "r²SCAN can give a metal moments that are too large, or that the real one lacks, and can choose the wrong order."], "caution": "The crystal's structure or ground state is in some doubt; see the notes after the results.", "structure": {"cell": {"a": 13.966, "b": 3.933, "c": 6.213, "beta": 106.11}, "sites": [["V", "4i", 0.2747, 0, 0.3524], ["Pd", "4i", 0.0999, 0, 0.464], ["Pd", "4i", 0.183, 0, 0.9155], ["Pd", "4i", 0.3547, 0, 0.7969], ["Pd", "4i", 0.4523, 0, 0.2769], ["Ag", "2a", 0, 0, 0]], "relaxed_in": "r²SCAN", "starting_structure": "a calculated one from the Alexandria database"}, "values": {"anisotropy_constant_MJ_per_m3": 0.4, "anisotropy_energy_meV_per_magnetic_atom": 0.2, "easy_axis": "[−0.14 0 1]", "hard_axis": "b", "direction_is_clear_of_the_k_point_error": true, "anisotropy_field_T": 3.9, "magnetic_hardness_parameter": 2.72, "bound_on_the_energy_product_kJ_per_m3": 14, "spin_magnetisation_T": 0.26, "orbital_moments_μB": {"spins along [−0.14 0 1]": {"V": 0.03, "Pd1": -0.011, "Pd2": 0.014, "Pd3": -0.008}, "spins along [0.82 0 1]": {"V": 0.021, "Pd1": -0.009, "Pd2": 0.017, "Pd3": -0.008}}}, "ground_state": {"method": "r²SCAN", "program": "dft", "energy_above_hull_meV_per_atom": 28, "magnetic_order": "ferromagnetic", "kind_of_order_is_decided_in_this_method": false}, "notes_on_the_results": {"notes": ["Spin–orbit coupling is added to the collinear state by second variation. In r²SCAN the spin moments within atomic spheres are V 1.58, Pd2 −0.05, Pd3 0.03 μB.", "The easiest direction is [−0.14 0 1]. Spins along [0.82 0 1] cost 0.205 meV per magnetic atom more, and along b, the hardest, 0.597. The barrier between the first two is K = 0.40 MJ/m³, to within about 0.07 from the k-points and how they are summed.", "In meV per magnetic atom, the energy along [0.82 0 1] less that along [−0.14 0 1] is made of +0.148 from spin–orbit coupling in second variation with smearing, +0.044 from removing the smearing and +0.012 from the dipolar fields between the atoms (without a sample's shape). Half the change in each element's spin–orbit energy is V −0.027, Pd +0.164, Ag −0.002. That splits what two elements cause together equally between them, and would add up to the first part if second order were exact.", "Orbital moments are means over a site's atoms, projected on orthogonalised (Löwdin) atomic orbitals, in second variation, and positive where parallel to the atom's spin.", "The dipolar part is summed over the spin density of the run without spin–orbit coupling. It leaves out each atom's field on itself, taking an atom to be all the points that lie nearest to it. With touching spheres as the atoms, it would be +0.013 meV per magnetic atom, in place of +0.012.", "In its projected form, r²SCAN sees the spin density only along the direction that is being tested, so a tilt of the spins away from that direction has no exchange field.", "The finest k-mesh has 2,160 points. The directions' energies are summed on it by tetrahedra, which have no smearing but converge more slowly with the k-mesh. The density, the spin and orbital moments and the elements' shares have a Gaussian smearing of 0.1 eV. The PAW data and the cutoff, of 462 eV, are the defaults of the DFT code.", "The remaining notes are on the crystal's structure and ground state.", "The magnetic order is undecided, since the lowest states are too close to rank with confidence."]}, "run_times": {"this_property": ["r²SCAN single point (11 atoms, 270 k-points, spin-polarised): 23 s on 8 vCPUs (Intel Xeon).", "NumPy and SciPy, dipolar sum over the spin density: 3 s on 8 vCPUs (Intel Xeon).", "r²SCAN single point with force-theorem magnetic anisotropy, continued from the converged state (11 atoms, 270 k-points, 2,160-point k-mesh for the non-self-consistent bands, spin-polarised): 3.7 min on 8 vCPUs (Intel Xeon).", "Together these used 33 vCPU-minutes."]}}